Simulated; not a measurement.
{"formula": "Sr3Ti2O7", "space_group": "I4/mmm", "property": "point defect", "of": {"defect": "O vacancy", "site": ["O", "2b", 0, 0, 0.5]}, "method": {"name": "r²SCAN supercell at one k-point, searched from several starting structures in PBEsol, corrected for its size, and set against HSE06's band edges, with the energies of the states that are stable or nearly so from a larger supercell of 240 atoms", "program": "VASP 6.6.1, with our DFT code for the band edges and the permittivity, and pydefect 0.10.1 for the correction", "known_error": "Seven anion vacancies' levels were 0.6 eV from measured ones on average; formation energies were 0.5 eV off for Schottky and Frenkel pairs, nearly all in halides, and a like calculation of neutral oxygen vacancies was 0.8 eV off; those tests had no larger supercell."}, "notes": ["O₂ is taken as no richer than at 1000 K and 1 bar, and all else is at 0 K.", "An element's sites are numbered in the order in which the structure lists them. In such a compound of Ti, HSE06's gap may be too wide as well as too narrow, and the levels' depths err with it. The edges' error also passes into the formation energies of charged states, and of those with a shallow or localised carrier.", "The remaining notes are on the crystal's structure and ground state.", "The gap in r²SCAN is typically 20 to 30% too narrow, by our tests."], "caution": "Some of these results are doubtful; see the notes after them.", "values": {"host_band_gap_eV": 3.44, "stable_charges": [2, 1, 0], "further_charges_may_be_stable": true, "transition_levels": [{"charges": "+2/+1", "above_valence_band_eV": 3.43, "below_conduction_band_eV": 0.0, "kind": "shallow donor"}, {"charges": "+1/0", "above_valence_band_eV": 3.44, "below_conduction_band_eV": 0.0, "kind": "shallow donor"}], "formation_energy_with_fermi_level_at_valence_band_top_eV": {"+2": -6.98, "+1": -3.55, "0": -0.11}, "formation_energy_with_fermi_level_in_mid_gap_eV": -3.54, "growth_for_these_energies": {"favours_the_defect": "most", "chemical_potentials_from_elements_at_0_K_eV": {"O": -5.5}, "in_equilibrium_with": ["solid Sr₂TiO₄ from the Materials Project", "solid Ti₂O from the Materials Project"]}, "opposite_growth": {"chemical_potentials_from_elements_at_0_K_eV": {"O": -1.1}, "in_equilibrium_with": ["O₂ gas at 1000 K and 1 bar"], "adds_to_formation_energy_eV": 4.4}}, "structure": {"cell": {"a": 3.902, "c": 20.343}, "sites": [["Sr", "2a", 0, 0, 0], ["Sr", "4e", 0, 0, 0.1843], ["Ti", "4e", 0, 0, 0.4024], ["O", "2b", 0, 0, 0.5], ["O", "4e", 0, 0, 0.3064], ["O", "8g", 0, 0.5, 0.0961]], "relaxed_in": "r²SCAN", "starting_structure": "a measured one from the Crystallography Open Database"}, "ground_state": {"method": "r²SCAN", "program": "our DFT code", "energy_above_hull_meV_per_atom": 0, "magnetic_order": "none"}, "notes_on_the_results": {"notes": ["Its formation energy is below zero at every Fermi level, so either the crystal takes up this defect in bulk, or a competing phase that would limit it isn't listed.", "Charges from +2 to 0 were calculated, in a supercell of 108 atoms whose images lie 11.7 Å apart. There, at one mean-value k-point, away from Γ, VASP relaxed 16 defect structures with PBEsol, and then, with r²SCAN, the best at each charge that the defect held. A relaxation stops, often at its first step in the second functional, once it is predicted to gain under 4 meV more in the first or 8 meV in the second, and that gain is counted. One that runs out of steps may have up to 50 meV left. The size correction (after Kumagai and Oba) uses a static permittivity of 28 to 183 by axis. Each of three sites of O had its own search through the charges. The numbers here are for the site O1, on which the defect costs least in r²SCAN, to within 0.1 eV, in mid-gap.", "Aligned by the mean electrostatic potential, HSE06's valence-band top lies 0.71 eV below r²SCAN's, and its conduction-band bottom 0.41 eV above r²SCAN's, whose gap is 2.33 eV with the supercell's settings. Unless it is said below, a deep level stays put while those edges move, so its depth changes by that edge's shift.", "With r²SCAN, VASP also relaxed the states that are stable or nearly so in a larger supercell, of 240 atoms whose images lie 15.3 Å apart, and corrected them likewise. That changed their energies by +0.02 eV at +2. The results include those changes, while the structures and any other state's energy are the first cell's. Counting from the valence-band top, the first cell alone gave (+2/+1) shallow, under 0.01 eV from the conduction-band bottom by a hydrogen-like model; (+1/0) shallow, under 0.01 eV from the conduction-band bottom by a hydrogen-like model.", "The level (+2/+1) is shallow: no deeper state of its electron was found by a search that began in PBEsol, and a hydrogen-like model with a calculated band mass of 0.66 free-electron masses binds it by under 0.01 eV. The level (+1/0) is shallow: no deeper state of its electron was found by a search that began in PBEsol, and a hydrogen-like model with a calculated band mass of 0.66 free-electron masses binds it by under 0.01 eV.", "At a charge of +2, its 2 nearest Ti (at first 1.98 Å away) move about 0.2 Å outwards.", "No run was made at a negative charge, since the search stops where PBEsol shows no level of the defect's own for more electrons, so such a state isn't ruled out.", "The levels on the other sites are only for information, and are from r²SCAN's energies in the first supercell, counted from HSE06's valence-band top. On O3 it costs 0.62 eV more in mid-gap, and has (+2/+1) shallow, under 0.01 eV from the conduction-band bottom by a hydrogen-like model; (+1/0) shallow, under 0.01 eV from the conduction-band bottom by a hydrogen-like model. On O2 it costs 0.86 eV more in mid-gap, and has (+2/+1) shallow, under 0.01 eV from the conduction-band bottom by a hydrogen-like model; (+1/0) shallow, under 0.01 eV from the conduction-band bottom by a hydrogen-like model."]}, "run_times": {"this_property": ["Our DFT code, r²SCAN single point (12 atoms, 64 k-points): 7 s on 4 vCPUs (AMD EPYC).", "Our DFT code, HSE06 single point with band energies (12 atoms, 64 k-points, bands at 4 k-points): 12 min on 16 vCPUs (AMD EPYC).", "Our DFT code, r²SCAN single point with band energies (12 atoms, 144 k-points, bands at 4 k-points): 9 s on 4 vCPUs (AMD EPYC).", "Our DFT code, r²SCAN DFPT Γ-point phonons, permittivity and Born charges with their ground state (12 atoms, 100 k-points, further k-points of its own for the field's response): 16 s on 16 vCPUs (AMD EPYC).", "pydefect, finite-size charge corrections, 15 runs: 2 to 4 s each on 4 vCPUs (AMD EPYC), summing to 42 s.", "Its runs, timed or not, include those on the perfect crystal, and any on an element, but not those behind its hull of competing phases."]}}